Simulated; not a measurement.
{"formula": "TmZrSb", "space_group": "I4/mmm", "property": "Bader charges", "method": {"name": "r²SCAN, with Bader's analysis of the density", "program": "our DFT code", "known_error": "In our tests on ten compounds of lanthanides with 4f in the core, our DFT code's charge on the lanthanide was 0.03 to 0.08 e higher than VASP's, and no other element's differed by more."}, "notes": ["A Bader charge is not an oxidation state: in a salt it's usually smaller, and in an alloy it also counts how the atoms share the space.", "Our own script averages the atoms' charges, and gives any maximum of the density on a bond between two like atoms of a non-metal or metalloid to those atoms.", "Electrons between the atoms, as in an electride, count as an atom's unless the density has a maximum there.", "The values leave out spin–orbit coupling.", "The remaining notes are on the crystal's structure and ground state.", "Tm is calculated as trivalent, with its 4f electrons held in the core, so their moment and levels are left out. Its PAW file is pslibrary's, regenerated with an added f projector that was set by agreement with VASP.", "The ground state's values with spin–orbit coupling are our DFT code's without it, plus the changes that VASP finds in r²SCAN, since our DFT code can't add it with our PAW files that hold 4f electrons in the core."], "caution": "The crystal's structure or ground state is in some doubt; see the notes after the results.", "structure": {"cell": {"a": 4.247, "c": 16.414}, "sites": [["Tm", "4e", 0, 0, 0.1758], ["Zr", "4c", 0, 0.5, 0], ["Sb", "4e", 0, 0, 0.3648]], "relaxed_in": "r²SCAN", "starting_structure": "a calculated one from the Materials Project"}, "values": {"mean_charges_e": {"Tm": 1.41, "Zr": 0.56, "Sb": -1.98}, "mean_basin_volumes_Å3": {"Tm": 18.1, "Zr": 20.1, "Sb": 35.8}}, "ground_state": {"method": "r²SCAN", "program": "our DFT code", "energy_above_hull_meV_per_atom": 0, "magnetic_order_without_4f_moments": "ferromagnetic", "kind_of_order_is_decided_in_this_method": false}, "notes_on_the_results": {"notes": ["The remaining notes are on the crystal's structure and ground state.", "The magnetic order is undecided, since the lowest states are too close to rank with confidence. DFT often gives a metal weak moments, outside its 4f shells, that the real one lacks, so this one's may not be real."]}, "run_times": {"this_property": ["Our DFT code, r²SCAN single point with Bader charges (6 atoms, 576 k-points, spin-polarised): 49 s on 4 vCPUs (AMD EPYC)."]}}